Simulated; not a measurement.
{"formula": "MgMn2S4", "space_group": "I4_1/amd", "property": "magnetic ground state among collinear orders", "method": {"name": "r²SCAN", "program": "dft", "known_error": "On metals of V to Ni other than oxides and halides in our tests, it told rightly whether a magnet has a net moment or is an antiferromagnet in 82 of 96, made strong magnets' net moments 14% too large on average, and gave moments to 13 of 22 that have no magnetic order. Its competing phases and elements may have used any of our builds. Put on one zero, their energies agreed within 0.13 meV per atom in nine of ten, but about one magnetic run in fifty ended in another state."}, "notes": ["The moments are spins alone, and a site's is that within a sphere whose radius is about 0.4 of its atom's shortest bond.", "Plain r²SCAN's moments in the antiferromagnetic metals that we tested were about right where the measured ones are large, but 1 to 2 μB too high where those are about 2 μB or less. Plain r²SCAN also gives moments, small or large, to many metals that have no magnetic order.", "Without a U, r²SCAN can turn an insulating sulfide or selenide with moments into a metal, as r²SCAN did GaV₄S₈ in our tests, though most such metals had no gap in HSE06 either."], "caution": "Some of these results are doubtful; see the notes after them.", "values": {"magnetic_order": "antiferromagnetic", "kind_of_order_is_decided_in_this_method": true, "net_moment_μB_per_formula_unit": 0.0, "site_moments_μB": {"Mn": [3.66, -3.66], "S": [0.04, -0.04]}, "list_of_orders": [{"order": "parallel spins", "energy_meV_per_magnetic_atom": 0}, {"order": "the ground state's order (spins opposed in 2/3 of the Mn–Mn pairs at 3.64 Å and 2/3 at 6.31 Å)", "energy_meV_per_magnetic_atom": 43}, {"order": "spins opposed in 1/4 of the Mn–Mn pairs at 3.64 Å and half at 6.31 Å", "energy_meV_per_magnetic_atom": 64}, {"order": "spins opposed in 1/3 of the Mn–Mn pairs at 3.64 Å and 2/3 at 6.31 Å", "energy_meV_per_magnetic_atom": 83}]}, "structure": {"origin_choice": 2, "cell": {"a": 7.478, "c": 9.647}, "sites": [["Mg", "4a", 0, 0.75, 0.125], ["Mn", "8d", 0, 0, 0.5], ["S", "16h", 0, 0.0268, 0.2567]], "relaxed_in": "r²SCAN", "starting_structure": "a calculated one from the Materials Project"}, "ground_state": {"method": "r²SCAN", "program": "dft", "energy_above_hull_meV_per_atom": 61}, "notes_on_the_results": {"notes": ["By their coarse meshes of k-points, the list's energies can be several meV off.", "The crystal's relaxation began in space group Fd-3m with 14 atoms in the primitive cell, and didn't keep that symmetry.", "Another structure of this formula, one from the Materials Project in space group Imma, lies 19 meV per atom below the crystal.", "Spins are opposed in all of the Mn–Mn pairs at 3.58 Å and in none at 3.74 Å. The spins form alternating (001) layers, 2.4 Å apart. In the usual cubic axes of the undistorted crystal, they are (100) layers.", "This is the lowest state found from five collinear starts. The list's distances and energies, per Mn, are from rougher runs with fewer k-points, on the structure relaxed from parallel spins. With the two compared states relaxed and with the full k-points, this state lies 14.9 meV per Mn below parallel spins. The list leaves out further states, from +100 up.", "This order ends lower than in the list, after a relaxation that strains the crystal by up to 6.5% and shifts atoms by up to 0.06 Å."]}}